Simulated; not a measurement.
{"formula": "Cs2CoU3O12", "space_group": "R-3m", "property": "refractive index and optical absorption", "method": {"name": "r²SCAN+U by independent particles, moved to HSE06's gap, without excitons, local fields, phonons or spin–orbit coupling", "program": "dft", "known_error": "We have no test on magnets, and in our tests on 54 other crystals with direct gaps over 1.2 eV, it missed the refractive index measured below the gap by 3% on average."}, "notes": ["The onsets share the error of HSE06's gap. In our tests on 44 magnetic insulators of 3d metals, HSE06 missed the measured gap, mostly an edge of absorption, by 0.7 eV on average, and was usually too wide.", "The remaining notes are on the crystal's structure and ground state.", "In our tests on oxides, the gap in r²SCAN with a U missed measured ones by 0.5 eV on average, and was about as often too wide as too narrow.", "With spin–orbit coupling a gap in r²SCAN+U is usually too narrow, so it needn't be nearer the real one than the gap without.", "r²SCAN+U can choose the wrong magnetic order, or give one to a crystal that really has none."], "caution": "Some of these results are doubtful; see the notes after them.", "values": {"refractive_index_at_long_wavelengths": 2.25, "electronic_permittivity": 5.06, "refractive_index_at_589_nm": 2.48, "refractive_index_at_589_nm_by_polarisation": {"across c": 2.4, "along c": 2.64}, "birefringence_at_long_wavelengths": 0.128, "birefringence_at_589_nm": 0.233, "abbe_number": null, "onset_of_direct_absorption_at_1_per_μm_eV": 2.34, "onset_above_band_gap_eV": 0.07, "onset_of_direct_absorption_at_10_per_μm_eV": 2.66, "direct_absorption_at_589_nm_per_μm": 0, "efficiency_of_an_ideal_solar_cell_0.5_μm_thick_by_direct_absorption_percent": 14.9}, "structure": {"cell": {"a": 7.841, "c": 17.358}, "sites": [["Cs", "6c", 0, 0, 0.372], ["Co", "3a", 0, 0, 0], ["U", "9d", 0.5, 0, 0.5], ["O", "18h", 0.1139, 0.8861, 0.9399], ["O", "18h", 0.1272, 0.8728, 0.1991]], "relaxed_in": "r²SCAN+U (U = 2.3 eV on Co and 1 eV on uranium)", "starting_structure": "a calculated one from the Alexandria database"}, "ground_state": {"method": "r²SCAN+U", "program": "dft", "energy_above_hull_meV_per_atom": 65, "magnetic_order": "antiferromagnetic"}, "notes_on_the_results": {"notes": ["Every transition is moved up by 0.94 eV, which makes the least direct gap 2.34 eV, as in HSE06. The band gap in HSE06 is 2.28 eV, and without phonons nothing is absorbed between the two.", "The transition across r²SCAN+U's least direct gap is weak: its Kane energy 2|p|²/m is 0.06 eV, as a mean over polarisations (0.00 across c and 0.18 along c). The first transition at that point whose mean Kane energy is 1 eV or more lies 1.88 eV higher.", "The polarisations' onsets lie close together: their spread, from where one reaches 1 per μm to where all do, is 0.05 eV.", "Up to 9 eV, the mean ε₂, smoothed by 0.1 eV, has 5 peaks, of which the lowest in energy and the most prominent are 2.8 at 2.8 eV, 5.0 at 4.5 eV, 4.3 at 6.7 eV and 3.9 at 7.5 eV.", "The mean index rises by 0.3395 from 656 to 486 nm, for an Abbe number of 4.4, which doesn't count, since the crystal absorbs at or near those wavelengths.", "Sunlight (AM1.5G) offers 9.3 mA/cm² above the band gap of 2.28 eV, of which a film 500 nm thick on a mirror, with no reflection at its front, absorbs 8.2 by direct transitions. With only the radiative loss of a perfect absorber with that gap, a film's efficiency would be 14.9%.", "In a magnet one shift for all transitions is crude, and those within an ion's own shell, which colour many such crystals, are missing. If p, d or f levels of uranium form a band edge, spin–orbit coupling mixes them, which can brighten a weak or forbidden transition, though not one that parity forbids. r²SCAN+U misplaces the f levels of uranium, so the transitions from or to them are unreliable.", "The order of its spins splits polarisations that the given structure makes alike, so the spread of the onsets is unsure, and the birefringence may owe something to that order.", "Spin–orbit coupling, which is left out, narrows the band gap by an estimated 0.34 eV, and may move the onsets by as much. The absorption at 589 nm could then be much stronger. A solar cell's efficiency could be far from this one.", "The remaining notes are on the crystal's structure and ground state.", "The spins lie 7.3 Å or more apart and hardly couple, so they would be paramagnetic at all but the lowest temperatures.", "The ground state's band edges weren't searched for again with spin–orbit coupling, so its gap with that may be too wide."]}, "run_times": {"this_property": ["HSE06 single point with band energies (36 atoms, 12 k-points, bands at 7 k-points, spin-polarised): 32 min on 16 vCPUs (Intel Xeon).", "r²SCAN+U single point with independent-particle optics, 2 runs (36 atoms, 75 k-points, spin-polarised): 3.1 min (1 k-point for the optics, 130 empty bands) and 78 min (206 empty bands, k·p interpolation between the k-points) on 16 vCPUs (Intel Xeon).", "Together these used 30 vCPU-hours."]}}